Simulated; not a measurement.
{"formula": "RbAl(NH2)4", "space_group": "P4/n", "property": "band gap", "method": {"name": "HSE06, without phonons or spin–orbit coupling, but for the values that name the coupling", "program": "dft", "known_error": "In our tests on crystals other than halides to which it gave 4 to 6 eV, HSE06 missed 14 measured band gaps by 0.4 eV on average, nearly always too narrow, and 28 edges of absorption by as much, either way."}, "notes": ["The remaining notes are on the crystal's structure and ground state.", "A crystal with this formula and space group has been made, but this one began from another, predicted structure, and needn't have the same arrangement of atoms."], "caution": "The crystal's structure or ground state is in some doubt; see the notes after the results.", "structure": {"origin_choice": 2, "cell": {"a": 7.239, "c": 4.94}, "sites": [["Rb", "2c", 0.25, 0.25, 0.3114], ["Al", "2a", 0.25, 0.75, 0], ["N", "8g", 0.0739, 0.6592, 0.2386], ["H", "8g", 0.0405, 0.4149, 0.8109], ["H", "8g", 0.1173, 0.8854, 0.5744]], "relaxed_in": "r²SCAN+rVV10", "starting_structure": "a calculated one from the Materials Project"}, "values": {"band_gap_eV": 4.79, "gap_type": "direct", "valence_top_at": "Γ", "conduction_bottom_at": "Γ", "least_direct_gap_eV": 4.79, "band_gap_with_spin_orbit_eV": 4.79}, "ground_state": {"method": "r²SCAN+rVV10", "program": "dft", "energy_above_hull_meV_per_atom": 0, "band_gap_eV": 3.84, "magnetic_order": "none"}, "notes_on_the_results": {"notes": ["Spin–orbit coupling doesn't change the gap in r²SCAN on this structure, and so is taken not to change HSE06's.", "The remaining notes are on the crystal's structure and ground state.", "The crystal's relaxation moved far from the starting structure.", "The crystal's strongest bonds, judged by their lengths, formed layers before its relaxation, and now form a three-dimensional network."]}, "run_times": {"this_property": ["HSE06 single point with band energies (28 atoms, 36 k-points, bands at 4 k-points): 13 s on 16 vCPUs (Intel Xeon).", "r²SCAN single point (28 atoms, 48 k-points): 8 s on 4 vCPUs (Intel Xeon).", "r²SCAN single point (28 atoms, 144 k-points): 6 s on 16 vCPUs (Intel Xeon).", "r²SCAN single point with band energies (28 atoms, 48 k-points, bands at 36 k-points): 7 s on 16 vCPUs (Intel Xeon).", "r²SCAN single point with band energies (28 atoms, 48 k-points, bands at 3 k-points): 7 s on 4 vCPUs (Intel Xeon).", "r²SCAN+SOC single point with band energies (28 atoms, 48 k-points, with a search for the band edges over many further k-points): 10 s on 16 vCPUs (Intel Xeon).", "Together these used 11 vCPU-minutes.", "Of these, the runs added for a study of the band edges with spin–orbit coupling (methods run: r²SCAN, r²SCAN+SOC) used 7.1 vCPU-minutes.", "A calculation may also rest on runs that weren't added for it."]}}